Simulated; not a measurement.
{"formula": "Ti4CAs2P", "space_group": "P-3m1", "property": "orbital make-up of the electronic states", "method": {"name": "r²SCAN, with Löwdin's projections of the states", "program": "our DFT code", "known_error": "In our tests on 61 crystals, our DFT code and VASP agreed within 0.05 eV on a centre and 1 point on a share nine times in ten, but another choice of orbitals often changes a share by 10 to 60% of itself, and typically moves a centre by 0.1 eV, or by 0.3 for an early metal's d and 0.7 for a metal's p."}, "notes": ["Our DFT code projects the states on free atoms' orbitals, made orthogonal by Löwdin's method, and our own script averages over energy, so counts and shares are approximate.", "A shell's centre is the mean energy of the middle 80% of its filled states, over all its element's atoms, and its marks are the means around their 10% and 90% points. Its count includes its share of the bonds, so a formally empty shell has one too.", "Energies are from the Fermi level, and states are counted down to −17 eV. A shell may have gaps between its marks, so its centre is a mean and needn't be a level. Weight in a distant band can pull a mark far out, and the centre too.", "Densities of states are of both spins, and are converged to about 5%, except beside narrow peaks and in dips. Those at the Fermi level are averaged over about 0.1 eV, so beside a steep edge they take in its tail.", "The rest of the states lies in shells that aren't named, such as most elements' outer s, or in no orbital, as between the atoms. Most metals' empty p shells aren't projected on, so their neighbours' counts and shares take in part of that weight."], "structure": {"cell": {"a": 3.379, "c": 11.904}, "sites": [["Ti", "2d", "1/3", "2/3", 0.0927], ["Ti", "2d", "1/3", "2/3", 0.3818], ["C", "1a", 0, 0, 0], ["As", "2d", "1/3", "2/3", 0.76], ["P", "1b", 0, 0, 0.5]], "relaxed_in": "r²SCAN", "starting_structure": "a calculated one from the Open Quantum Materials Database"}, "values": {"filled_shells": {"Ti 3d": {"electrons_per_atom": 2.9, "centre_eV": -2.54, "lower_mark_eV": null, "upper_mark_eV": -0.3}, "C 2p": {"electrons_per_atom": 3.4, "centre_eV": -3.06, "lower_mark_eV": -4.7, "upper_mark_eV": -2.0}, "As 4s": {"electrons_per_atom": 1.6, "centre_eV": -11.22, "lower_mark_eV": -12.4, "upper_mark_eV": -9.0}, "As 4p": {"electrons_per_atom": 3.8, "centre_eV": -3.3, "lower_mark_eV": -5.3, "upper_mark_eV": -1.2}, "P 3p": {"electrons_per_atom": 3.8, "centre_eV": -4.21, "lower_mark_eV": -5.9, "upper_mark_eV": -2.6}}, "states_at_the_fermi_level_per_eV_per_atom": 0.5, "mean_states_per_eV_per_atom_in_ranges_from_the_fermi_level": {"−1.5 to 0 eV": 0.42, "−0.3 to 0 eV": 0.58, "0 to 0.3 eV": 0.35, "0 to 1.5 eV": 0.58}, "shares_at_the_fermi_level_percent": {"Ti 3d": 86, "As 4p": 6, "C 2p": 2, "P 3p": 2, "the rest": 4}, "states_at_the_fermi_level_per_eV_per_atom_of_its_element": {"Ti 3d": 0.86, "C 2p": 0.066, "As 4s": 0.007, "As 4p": 0.13, "P 3p": 0.065}}, "ground_state": {"method": "r²SCAN", "program": "our DFT code", "energy_above_hull_meV_per_atom": 61, "magnetic_order": "none"}, "notes_on_the_results": {"notes": ["Part of Ti 3d lies far down, among the s bands, which pull its lower mark down to −6.9 eV, so that isn't given as a value.", "Within 1.5 eV of the Fermi level the density of states, per eV and atom and averaged over about 0.1 eV, is highest (0.98) at +1.05 eV. Within 1.5 eV of the Fermi level it is lowest (0.25) at −1.10 eV."]}, "run_times": {"this_property": ["Our DFT code, r²SCAN single point with density of states (8 atoms, 432 k-points, 2,904-point k-mesh for the density of states): 19 s on 16 vCPUs (Intel Xeon)."]}}